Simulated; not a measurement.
{"formula": "Co2NbS3", "space_group": "P2_1/m", "property": "relaxed structure and formation energy", "method": {"name": "r²SCAN+rVV10", "program": "dft", "known_error": "On layered crystals in our tests, it missed measured formation enthalpies by 0.08 eV per atom and volumes by 1.9% on average. Its competing phases and elements may have used any of our builds. Put on one zero, their energies agreed within 0.13 meV per atom in nine of ten, but about one magnetic run in fifty ended in another state."}, "notes": ["The hull is built from a list of measured and predicted phases of these elements, in the same method. Most of those were relaxed by a learned potential and then loosely by DFT, which in a few left the potential's cell as it was.", "In our tests the cohesive energies of 22 transition metals missed by 0.4 eV per atom on average, and a compound carries its elements' errors in proportion.", "A label such as Co1 counts that element's sites, in the structure's order.", "Our list of phases has no other structure of this formula, so none was compared.", "r²SCAN+rVV10 can give a metal moments that are too large, or that the real one lacks, and can choose the wrong order.", "r²SCAN puts the magnetic metals Cr, Fe and Co too low in energy beside many of their compounds, so this crystal's energy above the hull may be too high."], "caution": "Some of these results are doubtful; see the notes after them.", "values": {"formation_energy_eV_per_atom": -0.671, "energy_above_hull_meV_per_atom": 181, "cohesive_energy_eV_per_atom": 5.0, "band_gap_eV": 0.0, "states_at_fermi_level_per_eV_per_atom": 0.05, "unenhanced_sommerfeld_coefficient_mJ_per_K2_per_mol_of_atoms": 0.11, "density_g_per_cm3": 4.84, "volume_Å3_per_atom": 17.56, "magnetic_order": "antiferromagnetic", "kind_of_order_is_decided_in_this_method": true, "net_moment_μB_per_formula_unit": 0.0, "dimensions_of_bonding": 2, "is_polar": false, "nearest_neighbours_Å": {"Co–S": 2.27, "Nb–S": 2.38}, "neighbours": {"Co1": "4 S (2 at 2.27, 1 at 2.30 and 1 at 2.31 Å), 2 Co at 2.43 Å and 3 Nb (1 at 2.59 and 2 at 2.63 Å) [CoS₄ tetrahedron, angles 100 to 116°]", "Co2": "4 S (2 at 2.27 and 2 at 2.33 Å), 2 Co at 2.68 Å and 2 Nb at 2.76 Å [CoS₄ tetrahedron, angles 98 to 114°]", "Nb": "5 S (1 at 2.38, 2 at 2.49 and 2 at 2.59 Å) and 5 Co (1 at 2.59, 2 at 2.63 and 2 at 2.76 Å) [1 more S at 3.39 Å]", "S1": "3 Co (1 at 2.27 and 2 at 2.33 Å) and 1 Nb at 2.38 Å", "S2": "3 Co (2 at 2.27 and 1 at 2.30 Å) and 2 Nb at 2.59 Å", "S3": "2 Co at 2.27 and 2.31 Å and 2 Nb at 2.49 Å"}, "shortest_distances_of_other_pairs_Å": {"Nb–Nb": 3.51}, "lowest_mixture_of_other_formulas": [{"formula": "CoNb2S4", "space_group": "Pnnm", "share_of_atoms": 0.583, "formation_energy_eV_per_atom": -1.177, "structure_is_by_analogy": true}, {"formula": "CoS", "space_group": "F-43m", "share_of_atoms": 0.333, "formation_energy_eV_per_atom": -0.494, "structure_is_from": "our own calculations"}, {"formula": "Co", "share_of_atoms": 0.083}], "energy_above_that_mixture_meV_per_atom": 181}, "structure": {"cell": {"a": 6.58, "b": 3.509, "c": 9.252, "beta": 99.36}, "sites": [["Co", "2e", 0.0575, 0.25, 0.4253], ["Co", "2e", 0.6239, 0.25, 0.0806], ["Nb", "2e", 0.2107, 0.25, 0.702], ["S", "2e", 0.5539, 0.25, 0.8317], ["S", "2e", 0.7364, 0.25, 0.4945], ["S", "2e", 0.9654, 0.25, 0.1733]], "relaxed_in": "r²SCAN+rVV10", "before_relaxation": {"source": "a guess, made by putting other elements into a known structure and scaling its cell", "space_group": "P2_1/m", "cell": {"a": 7.155, "b": 3.45, "c": 9.681, "beta": 107.78}, "sites": [["Co", "2e", 0.042, 0.25, 0.4306], ["Co", "2e", 0.5942, 0.25, 0.0856], ["Nb", "2e", 0.2136, 0.25, 0.7029], ["S", "2e", 0.5573, 0.25, 0.8352], ["S", "2e", 0.7325, 0.25, 0.4829], ["S", "2e", 0.9345, 0.25, 0.179]]}}, "notes_on_the_results": {"notes": ["DFT reaches this structure both by itself and after a learned potential has taken the relaxation's first steps. No distortion of lower symmetry was looked for, except any that an order of spins or orbitals brings, so the crystal may be unstable against one.", "The states at the Fermi level are averaged over about 0.1 eV. Its bands overlap so little that this average may be what gives it most of them, so they and the Sommerfeld coefficient are only rough.", "Through its 4 S, Co1 shares edges with 2 Co and 3 Nb, and corners with 3 Co (Co–S–Co 101 to 118°) and 2 Nb. Through its 4 S, Co2 shares edges with 2 Co and 2 Nb, and corners with 3 Co (Co–S–Co 98 to 118°) and 1 Nb. Through its 5 S, Nb shares edges with 5 Co and 2 Nb, and corners with 3 Co.", "The strongest bonds, judged by their lengths, form layers, and the shortest contact between those is S–S at 3.52 Å.", "The formation energy is relative to ferromagnetic fcc Co (lower in r²SCAN+rVV10 than its usual form), bcc Nb and orthorhombic S₈.", "It has no gap, as the valence and conduction bands overlap, by at least 0.03 eV.", "Its bands, in r²SCAN+rVV10, touch or overlap only slightly, and that functional can close a real gap."]}, "run_times": {"relaxation_and_ground_state": ["The learned potential PET-OMat, first guess at the structure, which DFT may not use (12 atoms): 15 s on 4 vCPUs (AMD EPYC).", "r²SCAN+rVV10 single point, 3 runs (12 atoms): from 15 s (150 k-points, light settings) to 17 s (48 k-points, spin-polarised) on 4 vCPUs (AMD EPYC), summing to 49 s.", "r²SCAN+rVV10 single point, 41 runs (spin-polarised, light settings): from 8 s (12 atoms, 150 k-points) to 29 s (24 atoms, 100 k-points) on 16 vCPUs (AMD EPYC), summing to 11 min.", "r²SCAN+rVV10 relaxation, 10 runs: from 12 s (12 atoms, 72 k-points, spin-polarised, 2 steps) to 74 s (24 atoms, 96 k-points, spin-polarised, 8 steps) on 16 vCPUs (AMD EPYC), summing to 6.0 min.", "r²SCAN+rVV10 single point, 3 runs (12 atoms, spin-polarised, light settings): from 22 s (144 k-points) to 62 s (140 k-points) on 16 vCPUs (AMD EPYC), summing to 1.8 min.", "r²SCAN+rVV10 single point with band energies, 3 runs (24 atoms, 196 k-points, spin-polarised): from 36 s (bands at 10 k-points) to 67 s (bands at 179 k-points) on 16 vCPUs (AMD EPYC), summing to 2.3 min.", "Together these used 5.7 vCPU-hours."]}}